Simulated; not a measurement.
{"formula": "Cs3ZnH5", "space_group": "I4/mcm", "property": "effective masses", "method": {"name": "r²SCAN without spin–orbit coupling or phonons, as the bare bands' conductivity masses, averaged over each edge's carriers at 300 K", "program": "The DFT code and BoltzTraP2 26.3.1", "known_error": "In our tests against HSE06 with spin–orbit coupling, r²SCAN's mean masses were 8% off for the electrons of 12 semiconductors and 13% off for the holes of nine, which were mostly too light."}, "notes": ["A carrier's mass is the harmonic mean over directions.", "The distance to the next band is the least at one k-point, among the states within 0.1 eV of the edge.", "The remaining notes are on the crystal's structure and ground state.", "The gap in r²SCAN is typically 20 to 30% too narrow, by our tests."], "structure": {"cell": {"a": 8.246, "c": 12.206}, "sites": [["Cs", "4a", 0, 0, 0.25], ["Cs", "8h", 0.1781, 0.6781, 0], ["Zn", "4b", 0, 0.5, 0.25], ["H", "4c", 0, 0, 0], ["H", "16l", 0.1149, 0.6149, 0.3297]], "relaxed_in": "r²SCAN", "starting_structure": "a calculated one from the Materials Project"}, "values": {"electron_mass_mₑ": 0.85, "electron_masses_by_direction_mₑ": {"in the ab plane": 1.1, "along c": 0.6}, "electron_density_of_states_mass_mₑ": 1.6, "effective_density_of_conduction_states_at_300_K_per_cm3": 4.9e+19, "conduction_bottom_at": "Γ", "distance_to_the_next_conduction_band_eV": 0.0, "hole_mass_mₑ": 0.84, "hole_masses_by_direction_mₑ": {"in the ab plane": 0.94, "along c": 0.69}, "hole_density_of_states_mass_mₑ": 0.81, "effective_density_of_valence_states_at_300_K_per_cm3": 1.8e+19, "valence_top_at": "Γ", "distance_to_the_next_valence_band_eV": 1.05}, "ground_state": {"method": "r²SCAN", "program": "dft", "energy_above_hull_meV_per_atom": 0, "magnetic_order": "none"}, "run_times": {"this_property": ["r²SCAN single point with band energies (18 atoms, 3×3×3 k-mesh, bands at 18 k-points): 12 s on 4 vCPUs (AMD EPYC).", "r²SCAN single point with band energies, 5 runs (18 atoms, 3×3×3 k-mesh): from 9 s (bands at 148 k-points) to 19 s (bands at 320 k-points) on 16 vCPUs (AMD EPYC), summing to 65 s.", "BoltzTraP2, band interpolation and Boltzmann transport (18 atoms, 6 bands, 325 irreducible k-points): 9 s on 4 vCPUs (AMD EPYC).", "Together these used 19 vCPU-minutes."]}}